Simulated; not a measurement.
{"material": "amorphous Si₀.₆Pr₀.₄O₁.₈ on SiGe₃", "family": "amorphous insulators on silicon, germanium and other cubic channels", "design": {"channel": "SiGe3", "host": "Si", "guest": "Pr", "share": 0.4, "nitrogen": 0}, "what": "one cell of amorphous Si₀.₆Pr₀.₄O₁.₈", "formula": "Pr16O72Si24", "method": "Quenched from the melt with the learned potential PET-MAD, which also gave the vibrations, and relaxed with its cell in r²SCAN (our DFT code). The gap with vibrations is from one snapshot, so its difference from the gap at rest is noisy. A gap is at Γ. It passes over one filled level for every 20 anions, and up to as many empty ones that are spread over fewer than ten atoms. The optical permittivity is from r²SCAN in VASP.", "check_against_measurements": {"summary": "This method failed its check, against internal photoemission from one group on 12 channels and photoemission from seven groups on silicon. Between channels, a change in the insulator's conduction edge over the channel's valence edge was 0.68 eV off (root mean square), where 0.5 was allowed and predicting no change gives 0.70. A change of insulator was 0.69 eV off for electrons, against 0.64, and 0.87 for holes, against 0.92. Without silica, both were about twice as far off as predicting no change. Against internal photoemission, the conduction edges of insulators other than silica lay 0.5 eV too low on silicon, on average, and 0.5 eV too high on germanium. Barriers for holes were 0.7 eV too high on average, and Al₂O₃'s and HfO₂'s on silicon 0.9 to 2.3 eV too high. Nine of the alloy channels weren't compared, SiGe among them. The channel's gap, which the barrier for electrons subtracts, is unchecked, as are the density, the permittivity and the bonds.", "properties": {}}, "known_limit": "Where our DFT code holds a lanthanide's 4f shell in the core, it uses pslibrary's PAW files with an added f projector. That projector was set by agreement with VASP, so a repeat in VASP isn't wholly independent.", "caveats": ["The learned potential treated Pr as La. DFT has Pr with its 4f shell in the core, so the edges leave out any 4f levels.", "By our own rule, a cell is partly crystallised if its cations' strongest Bragg peak is over half a perfect crystal's. Glassy ones have 0.15 to 0.4 of it, and some lie between.", "The hybrid's gaps of these glasses can miss those of real films by about 2 eV either way. Silica's is 9.9 eV against a measured 8.9 (Afanas'ev and Stesmans, 2000)."], "quench_ps": 14.1, "partly_crystallised": false, "density_g_cm3": 4.22, "optical_permittivity_zz": 2.977, "gap_ev": {"r2scan": 4.899, "hse06": 5.968, "dielectric_dependent_pbe0": 7.543, "dielectric_dependent_pbe0_with_vibrations": 7.335}, "cations": {"Pr": {"anions_around": 7.188, "median_bond_angstrom": 2.489}, "Si": {"anions_around": 4.0, "median_bond_angstrom": 1.625}}, "largest_force_left_ev_angstrom": 0.045, "structure_from_learned_potential": {"lattice_angstrom": [[11.746, 0.0, 0.0], [0.0, 11.746, 0.0], [0.0, 0.0, 11.746]], "sites_fractional": [["O", 0.4871, 0.7438, 0.5518], ["O", 0.7338, 0.1495, 0.3453], ["O", 0.5609, 0.1346, 0.4934], ["Si", 0.0333, 0.6391, 0.7318], ["Pr", 0.4595, 0.0604, 0.1987], ["O", 0.0458, 0.314, 0.1937], ["O", 0.0934, 0.1323, 0.3186], ["Si", 0.1653, 0.5559, 0.1311], ["Pr", 0.3322, 0.3604, 0.3049], ["O", 0.2981, 0.1811, 0.409], ["Pr", 0.9823, 0.0251, 0.4895], ["O", 0.4651, 0.5247, 0.3033], ["O", 0.1613, 0.6828, 0.6979], ["Pr", 0.5932, 0.3898, 0.6341], ["Pr", 0.9759, 0.734, 0.995], ["Pr", 0.4411, 0.9413, 0.8201], ["Si", 0.7132, 0.8561, 0.6246], ["O", 0.0231, 0.5351, 0.151], ["Si", 0.94, 0.8786, 0.7123], ["O", 0.4243, 0.8376, 0.1682], ["O", 0.0937, 0.8806, 0.9456], ["O", 0.3315, 0.5663, 0.624], ["Si", 0.92, 0.4646, 0.5751], ["Si", 0.2203, 0.0791, 0.3616], ["O", 0.6558, 0.3314, 0.4471], ["O", 0.1215, 0.121, 0.094], ["O", 0.6426, 0.8153, 0.1222], ["Pr", 0.7272, 0.5034, 0.3741], ["O", 0.7051, 0.4509, 0.9605], ["O", 0.6657, 0.2549, 0.7776], ["O", 0.7991, 0.7996, 0.9396], ["O", 0.22, 0.4541, 0.4673], ["O", 0.58, 0.1839, 0.9793], ["O", 0.499, 0.949, 0.3715], ["O", 0.5991, 0.5544, 0.5101], ["Si", 0.0436, 0.1755, 0.1956], ["Si", 0.0149, 0.2345, 0.6479], ["O", 0.8034, 0.4411, 0.6433], ["O", 0.3213, 0.0357, 0.0204], ["O", 0.3545, 0.7649, 0.7436], ["O", 0.6869, 0.0001, 0.9345], ["Pr", 0.1098, 0.0512, 0.8442], ["O", 0.0276, 0.567, 0.8454], ["O", 0.2613, 0.738, 0.4257], ["O", 0.4292, 0.9835, 0.5882], ["O", 0.8116, 0.1877, 0.9718], ["Si", 0.5139, 0.7777, 0.083], ["Si", 0.7619, 0.9064, 0.8685], ["O", 0.125, 0.1612, 0.6121], ["O", 0.8491, 0.8843, 0.6069], ["Si", 0.6166, 0.2136, 0.3914], ["O", 0.9846, 0.8088, 0.3884], ["O", 0.9554, 0.7512, 0.7604], ["O", 0.6994, 0.7221, 0.6091], ["O", 0.2054, 0.4585, 0.0473], ["Pr", 0.2584, 0.8599, 0.5872], ["Pr", 0.8375, 0.3339, 0.8452], ["O", 0.9817, 0.3802, 0.9842], ["Pr", 0.3249, 0.174, 0.6249], ["O", 0.4095, 0.3632, 0.5396], ["O", 0.5558, 0.5831, 0.7219], ["Si", 0.2944, 0.6427, 0.7346], ["O", 0.1807, 0.9952, 0.4628], ["O", 0.9079, 0.166, 0.5947], ["O", 0.5131, 0.6386, 0.1099], ["O", 0.1647, 0.6863, 0.0878], ["O", 0.7022, 0.0759, 0.1409], ["O", 0.8578, 0.777, 0.1929], ["O", 0.9099, 0.1442, 0.1932], ["O", 0.6489, 0.9376, 0.5382], ["Si", 0.9377, 0.86, 0.2717], ["Si", 0.7301, 0.7252, 0.1804], ["Si", 0.2979, 0.4375, 0.5801], ["Si", 0.5476, 0.2318, 0.8475], ["O", 0.0136, 0.2398, 0.7873], ["O", 0.4862, 0.7921, 0.9519], ["Pr", 0.1118, 0.615, 0.4069], ["Si", 0.5765, 0.6536, 0.6041], ["O", 0.8412, 0.4143, 0.1532], ["Pr", 0.1624, 0.398, 0.8707], ["O", 0.8832, 0.9576, 0.8121], ["Pr", 0.4486, 0.7285, 0.3623], ["O", 0.2773, 0.0073, 0.2607], ["O", 0.6777, 0.8863, 0.7564], ["O", 0.8485, 0.9686, 0.304], ["Pr", 0.4864, 0.5337, 0.9108], ["Si", 0.9766, 0.4076, 0.1163], ["O", 0.4829, 0.3538, 0.8355], ["Si", 0.5075, 0.5133, 0.1744], ["O", 0.7664, 0.6192, 0.0952], ["O", 0.4385, 0.4358, 0.0903], ["O", 0.2195, 0.5409, 0.2566], ["O", 0.2695, 0.0046, 0.7487], ["O", 0.5232, 0.2265, 0.2922], ["O", 0.0549, 0.9309, 0.664], ["O", 0.3206, 0.2173, 0.1512], ["Si", 0.2555, 0.1572, 0.0476], ["O", 0.0333, 0.8979, 0.1838], ["O", 0.9879, 0.5833, 0.6147], ["O", 0.6759, 0.6837, 0.2982], ["Si", 0.7394, 0.483, 0.0866], ["Si", 0.5307, 0.9968, 0.4958], ["Pr", 0.2136, 0.8795, 0.1113], ["O", 0.2458, 0.3628, 0.6834], ["O", 0.6395, 0.4646, 0.1825], ["O", 0.3001, 0.5643, 0.8453], ["Si", 0.7024, 0.1189, 0.0047], ["O", 0.0125, 0.3666, 0.6055], ["O", 0.2263, 0.2132, 0.9264], ["O", 0.4721, 0.1367, 0.7827], ["O", 0.9134, 0.4904, 0.4399], ["Si", 0.7972, 0.0839, 0.2429]]}, "structure_after_r2scan": {"lattice_angstrom": [[11.684, 0.378, 0.09], [0.378, 11.673, 0.129], [0.09, 0.129, 11.787]], "sites_fractional": [["O", 0.4848, 0.7553, 0.5644], ["O", 0.7293, 0.1589, 0.3362], ["O", 0.5564, 0.1337, 0.4846], ["Si", 0.04, 0.6338, 0.7371], ["Pr", 0.457, 0.058, 0.2029], ["O", 0.0517, 0.3161, 0.1918], ["O", 0.0847, 0.126, 0.3183], ["Si", 0.1617, 0.5564, 0.1295], ["Pr", 0.3196, 0.3645, 0.2707], ["O", 0.2912, 0.1853, 0.3937], ["Pr", 0.9883, 0.0174, 0.4845], ["O", 0.4524, 0.5277, 0.2995], ["O", 0.1648, 0.6746, 0.692], ["Pr", 0.5907, 0.3929, 0.6362], ["Pr", 0.988, 0.7432, 0.9934], ["Pr", 0.4436, 0.9473, 0.8238], ["Si", 0.7196, 0.8526, 0.6242], ["O", 0.0186, 0.5426, 0.1225], ["Si", 0.9444, 0.8777, 0.7114], ["O", 0.413, 0.8218, 0.1799], ["O", 0.1027, 0.8898, 0.9407], ["O", 0.3472, 0.5564, 0.6351], ["Si", 0.9183, 0.4691, 0.5753], ["Si", 0.2195, 0.0789, 0.3587], ["O", 0.6425, 0.3342, 0.4447], ["O", 0.1229, 0.1138, 0.0964], ["O", 0.6304, 0.8196, 0.1263], ["Pr", 0.7242, 0.4992, 0.3757], ["O", 0.7034, 0.4638, 0.9662], ["O", 0.6633, 0.2585, 0.7778], ["O", 0.8031, 0.805, 0.946], ["O", 0.2381, 0.4593, 0.47], ["O", 0.5773, 0.1925, 0.9799], ["O", 0.4992, 0.9463, 0.3726], ["O", 0.5929, 0.5637, 0.5098], ["Si", 0.0419, 0.1773, 0.1941], ["Si", 0.0097, 0.2353, 0.6354], ["O", 0.8066, 0.4382, 0.6492], ["O", 0.3318, 0.0247, 0.0202], ["O", 0.3533, 0.7557, 0.7558], ["O", 0.6792, 0.0041, 0.9294], ["Pr", 0.1031, 0.0579, 0.8297], ["O", 0.042, 0.5665, 0.8547], ["O", 0.2637, 0.739, 0.4394], ["O", 0.4344, 0.9874, 0.5901], ["O", 0.8119, 0.1793, 0.9648], ["Si", 0.5067, 0.7744, 0.0879], ["Si", 0.7622, 0.9086, 0.867], ["O", 0.1261, 0.1551, 0.6192], ["O", 0.8557, 0.8773, 0.6056], ["Si", 0.6065, 0.2194, 0.3856], ["O", 0.9949, 0.8135, 0.3873], ["O", 0.961, 0.7505, 0.7666], ["O", 0.7038, 0.719, 0.6105], ["O", 0.2146, 0.4434, 0.0691], ["Pr", 0.275, 0.8598, 0.5953], ["Pr", 0.8313, 0.336, 0.8489], ["O", 0.9887, 0.3703, 0.9779], ["Pr", 0.3237, 0.1715, 0.6167], ["O", 0.4159, 0.3459, 0.565], ["O", 0.5657, 0.5836, 0.7266], ["Si", 0.2972, 0.6359, 0.7405], ["O", 0.1901, 0.997, 0.4653], ["O", 0.9087, 0.1639, 0.5841], ["O", 0.5193, 0.6324, 0.1013], ["O", 0.1788, 0.6819, 0.0762], ["O", 0.7059, 0.0748, 0.1371], ["O", 0.8398, 0.7785, 0.2202], ["O", 0.9073, 0.1571, 0.1845], ["O", 0.6555, 0.9354, 0.5339], ["Si", 0.9362, 0.8556, 0.2707], ["Si", 0.7203, 0.7281, 0.1902], ["Si", 0.3037, 0.4341, 0.5879], ["Si", 0.5434, 0.237, 0.8471], ["O", 0.0007, 0.2505, 0.7734], ["O", 0.477, 0.7994, 0.9591], ["Pr", 0.1171, 0.6228, 0.4273], ["Si", 0.5794, 0.6586, 0.6097], ["O", 0.8476, 0.4154, 0.1493], ["Pr", 0.1742, 0.3966, 0.8789], ["O", 0.8812, 0.9598, 0.8072], ["Pr", 0.451, 0.722, 0.3727], ["O", 0.2744, 0.0045, 0.2564], ["O", 0.6815, 0.8845, 0.7556], ["O", 0.8623, 0.9798, 0.301], ["Pr", 0.4905, 0.5396, 0.9132], ["Si", 0.9819, 0.4096, 0.1059], ["O", 0.4773, 0.3633, 0.837], ["Si", 0.5084, 0.5116, 0.1765], ["O", 0.765, 0.6242, 0.1059], ["O", 0.4437, 0.4328, 0.0962], ["O", 0.1926, 0.5457, 0.2623], ["O", 0.2735, 0.006, 0.7479], ["O", 0.5131, 0.2318, 0.2862], ["O", 0.0595, 0.9252, 0.6617], ["O", 0.3192, 0.2113, 0.1373], ["Si", 0.2544, 0.1457, 0.042], ["O", 0.0235, 0.867, 0.1659], ["O", 0.9911, 0.5749, 0.627], ["O", 0.6564, 0.6796, 0.3012], ["Si", 0.7403, 0.4901, 0.0914], ["Si", 0.5335, 0.9961, 0.4929], ["Pr", 0.2157, 0.8768, 0.1071], ["O", 0.234, 0.3677, 0.6868], ["O", 0.6435, 0.462, 0.1896], ["O", 0.2986, 0.5578, 0.8536], ["Si", 0.7005, 0.1193, 0.0012], ["O", 0.0115, 0.3605, 0.5726], ["O", 0.2186, 0.2007, 0.9208], ["O", 0.4701, 0.1437, 0.7859], ["O", 0.9022, 0.5172, 0.4463], ["Si", 0.7993, 0.093, 0.2368]]}, "run_times": ["r²SCAN and HSE06 on the channel's crystal in our DFT code (8 atoms): 227 s on 16 vCPUs (AMD EPYC).", "melt, quench and vibrations of the glass with PET-MAD, 6 runs (112 atoms): 1,250 to 3,687 s each on 4 vCPUs (AMD EPYC, Intel Xeon).", "r²SCAN relaxation of the glass in our DFT code, 6 runs (112 atoms): 266 to 708 s each on 16 vCPUs (Intel Xeon).", "levels of the glass in our DFT code, once with HSE06 and twice with dielectric-dependent PBE0, 6 runs (112 atoms): 241 to 460 s each on 16 vCPUs (AMD EPYC, Intel Xeon).", "melt and quench of the insulator on the channel with PET-MAD, 10 runs (230 atoms): 433 to 1,594 s each on 16 vCPUs (AMD EPYC, Intel Xeon).", "r²SCAN relaxation of the stack in our DFT code, 10 runs (230 atoms): 248 to 857 s each on 16 vCPUs (AMD EPYC, Intel Xeon)."]}